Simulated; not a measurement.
{"formula": "SrIn2As", "space_group": "Amm2", "property": "optical response and colour of a metal", "method": {"name": "r²SCAN+rVV10", "program": "dft", "known_error": "In our tests on 21 metals, its reflectance near 633 nm missed the measured one by 4 percentage points in the median, but by 19 to 28 in copper, TiN and AuAl₂, and in an earlier test by 38 in VN."}, "notes": ["The spectrum is that of independent particles, without local fields or spin–orbit coupling. The free electrons' damping isn't calculated, but taken as 0.1 eV. The transitions between bands are smeared by 0.1 eV, and their lifetimes, which would smooth peaks and dips, are left out.", "A reflectance is a flat surface's at normal incidence, and the colour is that of its mirror reflection in daylight. They and ε are means over polarisations. The film is free-standing and has that mean ε, and the sunlight is AM1.5G. The sphere is far smaller than the wavelength, and a value for a range is a mean over photon energy. The dip is the lowest clear local minimum from 390 to 750 nm, and its place is only rough.", "The lowest plasmon is taken as the first energy at which ε₁ rises through zero with an ε₂ under 2, or under 5 if that zero is sharp. The strongest peak of energy loss can lie far higher. Over 8 eV ε₁ often grazes zero, so the plasmon can be many eV wide, and another zero could have counted. Its energy hasn't been tested against measurement."], "structure": {"cell": {"a": 4.006, "b": 4.72, "c": 11.79}, "sites": [["Sr", "2a", 0, 0, 0], ["In", "2a", 0, 0, 0.2832], ["In", "2b", 0.5, 0, 0.7004], ["As", "2b", 0.5, 0, 0.46]], "relaxed_in": "r²SCAN+rVV10", "starting_structure": "a calculated one from the Alexandria database"}, "values": {"unscreened_plasma_energy_of_free_electrons_eV": 4.35, "least_unscreened_plasma_energy_over_polarisations_eV": 3.3, "polarisation_of_plasmon_and_onset": "along a", "lowest_plasmon_eV": 12.2, "interband_onset_eV": null, "reflectance_percent": {"450 nm": 55, "550 nm": 52, "633 nm": 51, "650 nm": 51}, "permittivity_at_633_nm": {"ε1": 1.8, "ε2": 17}, "dip_in_reflectance": {"wavelength_nm": 630, "reflectance_percent": 51}, "interband_ε2": {"0.5 eV": 19, "0.75 eV": 33, "1 eV": 29, "1.25 eV": 22, "1.5 eV": 18, "2 eV": 17, "3 eV": 14, "5 eV": 5.2}, "colour_CIELAB": {"L*": 77, "a*": 0, "b*": -3, "C*": 3}, "sunlight_absorbed_by_an_opaque_piece_percent": 43, "daylight_through_a_10_nm_film_percent": 24, "width_of_hyperbolic_range_eV": 0.0, "absorption_of_a_small_sphere_in_water_um2_per_um3": {"400 to 700 nm": 17, "700 to 1350 nm": 6.5}, "mean_interband_ε2_from_800_to_2500_nm": 26}, "ground_state": {"method": "r²SCAN+rVV10", "program": "dft", "energy_above_hull_meV_per_atom": 132, "magnetic_order": "none"}, "notes_on_the_results": {"notes": ["The free electrons' plasma energy is 4.35 eV (5.2 along a, 4.3 along b and 3.3 along c). The plasmon is given for light polarised along a, where the crystal conducts best. With the transitions between bands, the lowest plasmon lies at 12.20 eV, where that polarisation's ε₁ rises through zero and ε₂, with the free electrons' part, is 0.35.", "Up to 8 eV, the mean ε₂ of the transitions between bands has a local peak of 33 at 0.8 eV. For light polarised along a, the ε₂ of the transitions between bands is already over 1 at 0.3 eV, the lowest energy that is looked at, so no onset is given. A clear window, in which it stays under 1 just above the plasmon, is looked for only where the plasmon lies under 5 eV.", "At 633 nm, by axis, ε is −5.7 + 17i along a, 2.5 + 12i along b and 8.7 + 23i along c. Depending on the polarisation, it reflects 58% along a, 42% along b and 52% along c, a contrast of 17 points by the unrounded values.", "The absorption of a small sphere of it in water has no strong, clear peak between 0.5 and 5 eV, but rises to 91 μm² per μm³ by 5 eV. The sphere's plasmon needs ε₁ near −3.5 and a small ε₂.", "From 0.48 eV to 2.59 eV, ε₁ is negative for one polarisation and positive for another, and that is the widest of several such stretches. But to count as hyperbolic it has to be larger in size than ε₂ in both, and no such range is 0.05 eV wide. Within that stretch it comes nearest at 1.16 eV, where ε is −14 + 33i along a, −14 + 20i along b and 12 + 25i along c."]}, "run_times": {"this_property": ["r²SCAN+rVV10 single point with independent-particle optics (4 atoms, 540 k-points, 270-point k-mesh for the optics, 63 bands, k·p interpolation between the k-points): 65 s on 4 vCPUs (Intel Xeon)."]}}